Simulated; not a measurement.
{"formula": "Pt4AuIn", "space_group": "P2_1/m", "property": "band gap", "method": {"name": "HSE06, without phonons or spin–orbit coupling", "program": "dft", "known_error": "In our tests HSE06 closed several narrow gaps, of up to 0.3 eV, and an optical one of 0.75 eV. A zero can also be false where the real crystal has a lower symmetry."}, "structure": {"cell": {"a": 4.867, "b": 5.711, "c": 7.027, "beta": 92.22}, "sites": [["Pt", "2a", 0, 0, 0], ["Pt", "2e", 0.4972, 0.25, 0.9995], ["Pt", "4f", 0.3256, 0.0006, 0.6725], ["Au", "2e", 0.8233, 0.25, 0.6635], ["In", "2e", 0.179, 0.25, 0.3342]], "relaxed_in": "r²SCAN", "starting_structure": "a calculated one from the Alexandria database"}, "values": {"band_gap_eV": 0.0, "band_gap_with_spin_orbit_eV": null}, "ground_state": {"method": "r²SCAN", "program": "dft", "energy_above_hull_meV_per_atom": 51, "band_gap_eV": 0.0, "band_gap_with_spin_orbit_eV": 0.0, "magnetic_order": "none"}, "notes_on_the_results": {"notes": ["HSE06 with spin–orbit coupling wasn't run, since so plain a metal would have no gap with it either."]}, "run_times": {"this_property": ["HSE06 single point with band energies (12 atoms, 72 k-points, bands at 10 k-points): 66 s on 16 vCPUs (Intel Xeon)."]}}